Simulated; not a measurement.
{"material": "amorphous SiO₂/largely crystalline HfO₂ with an oxide layer of 75% Mo and 25% Ta", "family": "dipole layers between amorphous silica and largely crystalline hafnia", "design": {"dopant": "Ta", "codopant": "Mo", "share": 75}, "added_cations_1e14_per_cm2": {"Mo": 5.44, "Ta": 1.81}, "method": "Learned potentials made this structure. NEP89 quenched the two films, and PET-MAD relaxed them, and then, with every mass set to 25 u, melted the middle of the stack at 5000 K, held it at 3200 K for 4.5 ps, cooled it to 1400 K in 9 ps and then to 100 K, and relaxed it. r²SCAN at 500 eV (PAW, Γ point, dipole correction) then relaxed it for up to 12 steps, towards 0.12 eV/Å. Atoms tagged 0 stayed where the potentials put them, and those tagged 2 moved as one body. The undoped stacks' and crystalline oxides' values were calculated beforehand in the DFT code, with the same PAW files. A threshold shift is the vacuum step of a blank, which is the same stack with a layer of HfO₂, less this stack's.", "check_against_measurements": "This method missed its check: for six elements, differences between mean shifts were 0.32 V off, where 0.25 was allowed and predicting no change gives 0.44. That supports a large change's direction, and not its size. The other quantities are unchecked. No measured shift was compared for Mo.", "limits": "There is no silicon channel, gate metal or fixed charge, and the layer was put at the interface by hand. The potentials have no explicit long-range electrostatics. PET-MAD's energies favour large dipoles more than r²SCAN's do, so it probably exaggerates differences between layers. The slab's free faces can set its gap. The melt's height is fixed by an assumed volume for each oxide, which the added thickness mostly repeats.", "note": "This is one small glass. Its step scatters from glass to glass by 0.6 to 1.2 V, depending on the layer, so only the mean of many is a prediction. A state's shares are as the DFT code divides it among the atoms, and another division would give other shares.", "zero_of_the_shifts": "The blank only adds HfO₂ to HfO₂, which should shift nothing, yet its vacuum step lies 0.26 ± 0.05 V from that of the stack with no layer, for an unknown cause. So the zero of these shifts is unsure by about that much, and those from the blank were mostly more negative than the measured ones.", "threshold_shift_of_all_cells_V": {"mean": -0.42, "standard_error": 0.08, "cells": 127, "mean_from_the_stack_with_no_layer": -0.156}, "r2SCAN": {"vacuum_step_hafnia_less_silica_eV": -0.103, "slab_gap_eV": 1.508, "highest_filled_state_shares": {"O": 0.96, "Si": 0.0, "Hf": 0.04, "Mo": 0.0, "Ta": 0.0}, "lowest_empty_state_shares": {"O": 0.37, "Si": 0.03, "Hf": 0.0, "Mo": 0.6, "Ta": 0.0}, "threshold_shift_V": -1.485, "largest_force_left_eV_per_angstrom": 0.085, "dopants": {"Mo": {"effective_coordination_number": 4.04, "oxygen_bond_angstrom": 1.794, "share_of_its_oxygens_on_Si": 0.21, "share_of_its_oxygens_on_Hf": 0.54}, "Ta": {"effective_coordination_number": 4.11, "oxygen_bond_angstrom": 1.872, "share_of_its_oxygens_on_Si": 0.33, "share_of_its_oxygens_on_Hf": 0.33}}, "Si_O_Si_bridges": 43, "oxygens_on_one_Si": 10, "O_O_bonds": 0}, "structure_from_the_learned_potentials": {"cell_angstrom": [10.5, 10.5, 31.0], "elements": "O Si O O Si O O O O O O O Si Si O O Si Si O O Si O O O O O O Si Si O Si Si O Si Si Si O Si O O O Si Si O O O O O Si Si O O Si Si O O O O O O Si O O O O Si O O O O Si O O O O Hf O O Hf O O O O O O O Hf O O O O O O Hf O O O O Hf O O O Hf Hf O O Hf Hf O O O O O O O O Hf O Hf O Hf Hf O Hf O Hf O Hf O Hf Hf O Hf O O Hf O Hf Hf O O Hf O Hf Mo O O Ta O O O O O O O O O O Mo Ta O O O O O Mo O Mo O O O O Mo Mo O", "tags": "1110101000100111000001001001111110110001010111110001001000010100101100101222221122111122212121221122121111222111111212221222212121112121222112111111111111111111111111111111111", "positions_angstrom": [[2.2, 5.258, 10.36], [0.922, 7.268, 13.429], [10.411, 1.626, 10.696], [10.174, 3.996, 5.467], [7.775, 2.431, 13.615], [6.128, 1.006, 5.944], [5.753, 1.303, 10.5], [4.032, 7.667, 8.568], [0.287, 7.834, 7.782], [8.171, 8.088, 8.132], [2.484, 9.541, 16.896], [9.475, 1.37, 5.858], [5.433, 10.312, 6.839], [2.998, 4.012, 9.685], [9.751, 8.517, 10.123], [9.094, 10.349, 11.872], [9.619, 8.668, 8.532], [2.504, 10.096, 7.1], [2.319, 4.42, 5.845], [2.261, 8.677, 6.298], [0.765, 8.012, 6.238], [6.842, 6.768, 10.223], [1.303, 0.606, 6.727], [10.314, 9.224, 5.627], [8.211, 8.076, 12.344], [5.412, 8.695, 6.521], [7.575, 3.194, 5.768], [2.758, 6.534, 11.178], [5.077, 0.197, 11.508], [4.23, 3.517, 10.609], [6.799, 8.492, 13.04], [8.916, 1.196, 11.043], [10.138, 4.166, 10.084], [4.936, 7.294, 7.264], [5.877, 6.217, 11.424], [0.611, 3.056, 10.746], [6.409, 2.52, 8.071], [6.594, 1.3, 9.132], [6.242, 6.45, 7.711], [1.914, 2.826, 9.819], [8.523, 5.543, 8.69], [9.469, 8.808, 11.683], [10.264, 0.127, 6.511], [8.108, 1.143, 9.655], [1.097, 3.76, 15.274], [4.294, 1.339, 12.399], [5.935, 7.174, 12.719], [6.163, 9.864, 12.384], [9.132, 2.937, 6.175], [0.816, 5.0, 6.099], [6.099, 10.469, 8.322], [2.301, 7.908, 10.467], [6.217, 2.586, 6.446], [9.75, 4.507, 8.564], [2.204, 6.583, 12.695], [9.269, 3.171, 7.779], [0.504, 5.069, 7.697], [4.152, 6.164, 6.387], [0.719, 6.55, 5.534], [4.276, 9.601, 10.626], [3.755, 4.588, 6.618], [4.338, 6.378, 10.979], [2.544, 9.824, 8.692], [3.454, 4.271, 8.182], [0.285, 8.394, 12.493], [7.463, 6.754, 8.704], [6.114, 4.664, 11.858], [8.172, 2.185, 12.077], [3.888, 0.28, 6.698], [4.923, 3.544, 6.119], [3.346, 8.76, 9.587], [9.679, 10.195, 7.974], [9.162, 0.451, 21.931], [2.787, 2.42, 23.513], [0.061, 2.412, 23.708], [4.191, 7.661, 24.004], [2.819, 0.663, 25.464], [8.07, 0.664, 25.465], [2.746, 2.296, 21.418], [0.74, 9.545, 20.004], [0.055, 5.908, 23.712], [8.065, 4.163, 25.479], [3.996, 4.087, 21.806], [4.685, 8.162, 16.836], [9.354, 7.659, 21.908], [2.289, 0.957, 19.667], [9.438, 4.159, 24.004], [2.815, 4.16, 25.474], [0.38, 0.657, 25.523], [8.965, 8.013, 19.593], [2.778, 5.906, 23.516], [8.374, 6.991, 17.093], [8.028, 5.906, 23.518], [8.062, 6.071, 21.455], [8.037, 2.422, 23.518], [0.061, 9.407, 23.705], [3.908, 0.644, 21.852], [1.611, 7.768, 21.298], [1.528, 2.411, 25.096], [8.067, 7.659, 25.469], [9.237, 4.416, 21.791], [5.626, 7.666, 25.533], [2.464, 9.667, 21.424], [8.104, 9.282, 21.317], [3.056, 6.466, 16.2], [6.217, 5.587, 20.942], [4.191, 4.163, 24.003], [6.779, 2.414, 25.1], [5.307, 9.411, 23.712], [3.564, 3.098, 19.437], [1.285, 0.858, 21.855], [6.253, 9.7, 20.358], [6.216, 6.015, 16.34], [3.97, 7.534, 21.874], [9.97, 2.432, 19.444], [0.376, 7.66, 25.528], [4.591, 6.127, 17.593], [5.631, 0.663, 25.526], [9.443, 7.657, 24.001], [5.624, 4.163, 25.532], [5.341, 7.78, 20.399], [4.196, 0.664, 24.0], [2.815, 7.659, 25.471], [6.775, 5.912, 25.104], [5.312, 2.415, 23.711], [6.711, 0.811, 19.213], [5.304, 5.914, 23.717], [10.295, 4.201, 20.109], [2.785, 9.41, 23.515], [2.567, 5.936, 21.317], [6.674, 8.039, 16.481], [0.79, 7.669, 18.114], [1.527, 9.407, 25.096], [3.859, 8.622, 14.355], [8.037, 9.41, 23.516], [10.313, 0.799, 20.37], [0.373, 4.158, 25.53], [9.448, 0.659, 23.998], [6.777, 9.411, 25.098], [1.49, 3.929, 21.227], [3.766, 4.235, 16.956], [1.523, 5.907, 25.1], [4.971, 0.583, 18.133], [5.327, 4.035, 20.192], [0.227, 7.759, 19.702], [0.831, 3.455, 12.316], [8.561, 5.316, 19.413], [0.09, 4.171, 13.914], [6.832, 7.758, 21.729], [9.95, 0.706, 16.705], [3.624, 9.136, 19.675], [6.951, 8.63, 14.633], [6.215, 2.803, 13.645], [6.337, 2.364, 20.3], [8.531, 4.295, 16.835], [8.826, 3.526, 14.169], [1.17, 4.084, 18.256], [7.576, 1.944, 17.559], [2.636, 3.25, 17.841], [3.26, 10.489, 18.354], [7.953, 1.156, 14.649], [6.126, 7.253, 18.619], [10.407, 6.042, 13.737], [5.997, 4.613, 18.352], [3.837, 6.007, 19.628], [7.688, 5.446, 17.704], [1.293, 7.971, 14.835], [8.292, 0.801, 16.44], [0.765, 5.996, 20.108], [8.548, 0.066, 19.608], [7.453, 9.853, 17.12], [2.513, 1.628, 17.161], [2.941, 8.183, 15.699], [4.883, 3.21, 12.338], [3.731, 3.962, 13.254]]}, "structure_after_r2SCAN": {"cell_angstrom": [10.5, 10.5, 31.0], "elements": "O Si O O Si O O O O O O O Si Si O O Si Si O O Si O O O O O O Si Si O Si Si O Si Si Si O Si O O O Si Si O O O O O Si Si O O Si Si O O O O O O Si O O O O Si O O O O Si O O O O Hf O O Hf O O O O O O O Hf O O O O O O Hf O O O O Hf O O O Hf Hf O O Hf Hf O O O O O O O O Hf O Hf O Hf Hf O Hf O Hf O Hf O Hf Hf O Hf O O Hf O Hf Hf O O Hf O Hf Mo O O Ta O O O O O O O O O O Mo Ta O O O O O Mo O Mo O O O O Mo Mo O", "tags": "1110101000100111000001001001111110110001010111110001001000010100101100101222221122111122212121221122121111222111111212221222212121112121222112111111111111111111111111111111111", "positions_angstrom": [[2.248, 5.279, 10.372], [1.064, 7.378, 13.49], [10.438, 1.643, 10.671], [10.174, 3.996, 5.467], [7.881, 2.534, 13.561], [6.128, 1.006, 5.944], [5.746, 1.327, 10.484], [4.032, 7.667, 8.568], [0.287, 7.834, 7.782], [8.171, 8.088, 8.132], [2.851, 9.773, 16.797], [9.475, 1.37, 5.858], [5.433, 10.312, 6.839], [3.032, 4.02, 9.702], [9.813, 8.52, 10.115], [9.148, 10.36, 11.852], [9.619, 8.668, 8.532], [2.504, 10.096, 7.1], [2.319, 4.42, 5.845], [2.261, 8.677, 6.298], [0.765, 8.012, 6.238], [6.854, 6.782, 10.22], [1.303, 0.606, 6.727], [10.314, 9.224, 5.627], [8.288, 8.059, 12.284], [5.412, 8.695, 6.521], [7.575, 3.194, 5.768], [2.807, 6.553, 11.187], [5.108, 0.205, 11.499], [4.262, 3.526, 10.624], [6.894, 8.523, 12.991], [8.946, 1.202, 11.019], [10.149, 4.176, 10.078], [4.936, 7.294, 7.264], [5.926, 6.229, 11.45], [0.633, 3.076, 10.743], [6.409, 2.52, 8.071], [6.594, 1.3, 9.132], [6.242, 6.45, 7.711], [1.935, 2.845, 9.816], [8.523, 5.543, 8.69], [9.55, 8.823, 11.678], [10.264, 0.127, 6.511], [8.108, 1.123, 9.646], [1.15, 3.692, 15.204], [4.373, 1.347, 12.429], [6.023, 7.188, 12.744], [6.248, 9.857, 12.274], [9.132, 2.937, 6.175], [0.816, 5.0, 6.099], [6.099, 10.469, 8.322], [2.324, 7.914, 10.471], [6.217, 2.586, 6.446], [9.75, 4.507, 8.564], [2.288, 6.629, 12.712], [9.269, 3.171, 7.779], [0.504, 5.069, 7.697], [4.152, 6.164, 6.387], [0.719, 6.55, 5.534], [4.266, 9.632, 10.627], [3.755, 4.588, 6.618], [4.387, 6.407, 11.014], [2.544, 9.824, 8.692], [3.454, 4.271, 8.182], [0.358, 8.442, 12.52], [7.463, 6.754, 8.704], [6.162, 4.674, 11.861], [8.205, 2.225, 12.016], [3.888, 0.28, 6.698], [4.923, 3.544, 6.119], [3.356, 8.771, 9.589], [9.679, 10.195, 7.974], [9.744, 0.598, 21.803], [3.334, 2.594, 23.389], [0.609, 2.585, 23.584], [4.739, 7.835, 23.879], [3.367, 0.837, 25.34], [8.618, 0.837, 25.341], [3.288, 2.495, 21.3], [1.357, 9.77, 19.793], [0.602, 6.082, 23.588], [8.612, 4.336, 25.355], [4.545, 4.277, 21.683], [5.023, 8.401, 16.817], [9.894, 7.819, 21.764], [2.903, 1.188, 19.514], [9.985, 4.332, 23.88], [3.362, 4.334, 25.35], [0.928, 0.83, 25.399], [9.545, 8.298, 19.453], [3.326, 6.08, 23.392], [8.781, 7.26, 16.957], [8.576, 6.08, 23.394], [8.6, 6.247, 21.348], [8.585, 2.596, 23.394], [0.609, 9.58, 23.58], [4.45, 0.833, 21.728], [2.133, 7.981, 21.17], [2.076, 2.585, 24.972], [8.615, 7.833, 25.345], [9.797, 4.605, 21.643], [6.174, 7.84, 25.409], [3.017, 9.865, 21.31], [8.652, 9.466, 21.189], [3.442, 6.674, 16.132], [6.752, 5.799, 20.799], [4.738, 4.336, 23.879], [7.327, 2.588, 24.976], [5.855, 9.584, 23.588], [4.119, 3.335, 19.3], [1.837, 1.05, 21.693], [6.79, 9.894, 20.25], [6.627, 6.272, 16.225], [4.499, 7.718, 21.753], [10.523, 2.63, 19.331], [0.924, 7.833, 25.404], [5.016, 6.333, 17.482], [6.178, 0.836, 25.402], [9.99, 7.831, 23.876], [6.171, 4.336, 25.408], [5.872, 7.975, 20.3], [4.744, 0.838, 23.876], [3.363, 7.833, 25.347], [7.322, 6.085, 24.98], [5.86, 2.589, 23.587], [7.226, 0.999, 19.11], [5.852, 6.088, 23.593], [10.844, 4.412, 19.953], [3.333, 9.583, 23.391], [3.088, 6.13, 21.203], [7.022, 8.283, 16.432], [1.332, 7.833, 17.969], [2.075, 9.58, 24.972], [4.16, 8.826, 14.306], [8.585, 9.583, 23.392], [10.852, 0.98, 20.224], [0.921, 4.332, 25.406], [9.995, 0.832, 23.874], [7.325, 9.585, 24.974], [2.037, 4.126, 21.076], [4.264, 4.436, 16.794], [2.071, 6.08, 24.976], [5.511, 0.751, 17.995], [5.865, 4.242, 20.073], [0.796, 7.979, 19.564], [0.864, 3.52, 12.289], [9.093, 5.546, 19.255], [0.175, 4.279, 13.901], [7.385, 7.943, 21.6], [10.416, 0.885, 16.495], [4.17, 9.327, 19.571], [7.131, 8.805, 14.547], [6.299, 2.818, 13.645], [6.859, 2.569, 20.175], [8.996, 4.574, 16.657], [8.862, 3.722, 14.029], [1.706, 4.253, 18.111], [8.103, 2.162, 17.478], [3.186, 3.424, 17.72], [3.798, 10.653, 18.224], [8.242, 1.291, 14.574], [6.588, 7.479, 18.487], [10.573, 6.175, 13.909], [6.502, 4.848, 18.219], [4.343, 6.207, 19.515], [8.16, 5.697, 17.576], [1.573, 8.165, 14.802], [8.746, 0.997, 16.34], [1.313, 6.206, 19.985], [9.069, 0.297, 19.488], [7.94, 10.045, 17.038], [3.096, 1.82, 17.004], [3.239, 8.381, 15.646], [4.943, 3.216, 12.358], [3.795, 3.96, 13.288]]}, "run_times": ["melt and quench of 2 cells with the learned potential PET-MAD, 64 runs (175 atoms): 2,414 to 6,155 s each on 4 vCPUs (AMD EPYC, Intel Xeon).", "r²SCAN relaxation, 128 runs (175 atoms): 132 to 1,248 s each on 16 vCPUs (AMD EPYC, Intel Xeon).", "HSE06 single point, 4 runs (175 atoms): 655 to 1,782 s each on 16 vCPUs (AMD EPYC, Intel Xeon)."]}